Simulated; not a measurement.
{"formula": "Cd4Te3Se", "space_group": "Pmm2", "property": "pair of antisites", "of": {"defect": "Cd and Te on each other's sites", "ends_as": "another defect, in which an exchanged atom lies far from the site that it was given", "charge": 0}, "method": {"name": "r²SCAN+rVV10 supercell, relaxed in a fixed cell", "program": "dft", "known_error": "It wasn't checked against measurement; in our tests larger cells changed it by up to 0.52 eV, and may change it by more where the two atoms aren't neighbours or leave their sites."}, "notes": ["Two nearby atoms of unlike elements, from among Cd and Te, were exchanged in a supercell of 64 atoms that repeats every 12.8 Å, and all atoms were relaxed in the fixed cell.", "Only the neutral defect was calculated, though in a crystal with a gap a charged one may cost less.", "An element's sites are numbered in the order in which the structure lists them.", "The values leave out spin–orbit coupling.", "The remaining notes are on the crystal's structure and ground state.", "Without spin–orbit coupling, a narrow gap in r²SCAN+rVV10 of a compound of Sb, Te, Hg or Tl can be too wide as well as too narrow.", "With spin–orbit coupling a gap in r²SCAN+rVV10 is usually too narrow, so it needn't be nearer the real one than the gap without."], "caution": "Some of these results are doubtful; see the notes after them.", "structure": {"cell": {"a": 4.538, "b": 9.084, "c": 6.394}, "sites": [["Cd", "1a", 0, 0, 0], ["Cd", "1b", 0, 0.5, 0.0353], ["Cd", "2h", 0.5, 0.2618, 0.5], ["Te", "1c", 0.5, 0, 0.2603], ["Te", "2g", 0, 0.2581, 0.7595], ["Se", "1d", 0.5, 0.5, 0.2581]], "relaxed_in": "r²SCAN+rVV10", "starting_structure": "a calculated one from the Materials Project"}, "values": {"energy_to_exchange_two_nearby_atoms_eV": 2.08}, "ground_state": {"method": "r²SCAN+rVV10", "program": "dft", "energy_above_hull_meV_per_atom": 8, "magnetic_order": "none"}, "notes_on_the_results": {"notes": ["The cheapest pair that stays exchanged is Cd3–Te2 (5.25 Å), whose exchange takes 2.08 eV.", "The exchanged Te ends 2.3 Å and the exchanged Cd ends 2.7 Å from the site that it was given, so the energy is that of what the swap turns into, and not of a plain pair of antisites. The distances that shorten by 0.4 Å or more, to under 3.6 Å, are 3 Cd–Te from 4.32 to 2.77 Å, 1 Cd–Te from 4.69 to 2.85 Å, 2 Cd–Te from 4.56 to 2.86 Å, 1 Cd–Se from 4.49 to 2.69 Å, 1 Cd–Se from 6.98 to 2.74 Å, 1 Cd–Se from 5.31 to 2.75 Å and 4 more, which may include new bonds. In all, 1 Te, 1 Cd and 1 Se move by 2.3 to 4.5 Å.", "The crystal's gap in r²SCAN+rVV10 is 0.98 eV, and the swap leaves no level deep in it, and no free electrons or holes.", "A learned potential (PET-OMat) gave DFT its first guesses. It also pushed the atoms around this pair to look for other minima, and the lowest that it reached in that way led DFT to a higher form. Also relaxed: Cd2–Te2 (2.82 Å), 1.53 eV higher; Cd1–Te1 (2.81 Å), 2.33 eV higher; Cd1–Te2 (2.80 Å), 2.35 eV higher; Cd3–Te2 (5.25 Å) from a pushed guess, 2.42 eV higher; Cd3–Te1 (2.83 Å), 2.50 eV higher; Cd3–Te2 (5.50 Å) from its first guess, 2.68 eV higher; Cd3–Te2 (5.50 Å) from a pushed guess, 3.18 eV higher; Cd3–Te2 (5.19 Å), 3.37 eV higher. Cd3–Te2 (2.81 Å) doesn't count, since on relaxing one of the two atoms goes back to its own site. A further pair was relaxed only with that potential, which puts Cd2–Te1 (5.28 Å) higher, though it can misrank them."]}, "run_times": {"this_property": ["The learned potential PET-OMat, relaxations of a supercell with an antisite pair, 2 runs (64 atoms): 60 s (6 defect positions) and 85 s (3 defect positions) on 16 vCPUs (AMD EPYC).", "r²SCAN+rVV10 relaxation in a fixed cell, 8 runs (64 atoms, 9 k-points): from 84 s (5 steps) to 6.0 min (17 steps) on 16 vCPUs (AMD EPYC), summing to 24 min.", "r²SCAN+rVV10 relaxation in a fixed cell, 4 runs (64 atoms, 9 k-points): from 10 s (9 steps) to 18 s (24 steps) on one H100 GPU, summing to 55 s.", "r²SCAN+rVV10 single point, 16 runs (64 atoms): from 86 s to 3.7 min (both of those: 9 k-points, spin-polarised) on 16 vCPUs, summing to 37 min.", "r²SCAN+rVV10 single point, 6 runs (64 atoms, 9 k-points, spin-polarised): 6 to 7 s each on one H100 GPU, summing to 40 s.", "r²SCAN+rVV10 single point (8 atoms, 72 k-points): 10 s on 4 vCPUs (Intel Xeon 6975P-C).", "Together these used 17 vCPU-hours and 95 s of an H100.", "Its runs, timed or not, include those on the perfect crystal."]}}